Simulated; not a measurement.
{"formula": "C12H20OS4", "space_group": "P-1", "property": "relaxed structure and formation energy", "method": {"name": "r²SCAN+rVV10", "program": "dft", "known_error": "On molecular and organic crystals with hydrogen in our tests, none with a Hubbard U, it put 14 formation energies 0.1 eV per atom below their measured enthalpies, and made volumes 5% too small, on average. Its competing phases and elements may have used any of our builds. Put on one zero, their energies agreed within 0.13 meV per atom in nine of ten, but about one magnetic run in fifty ended in another state."}, "notes": ["The hull is built from a list of measured and predicted phases of these elements, in the same method. Most of those were relaxed by a learned potential and then loosely by DFT, which in a few left the potential's cell as it was.", "The formation energy leaves out zero-point energy, which matters with so much hydrogen.", "The cohesive energy is relative to free atoms, and not to free molecules.", "An organic compound can lie far above the hull and still keep, since its bonds change only over high barriers.", "The groups are judged by their atoms' distances, and leave out bonds to metals.", "A label such as C1 counts that element's sites, in the structure's order.", "The formation energy is relative to graphite, H₂ molecules, O₂ molecules and orthorhombic S₈.", "Our list of phases has no other structure of this formula, so none was compared.", "In a crystal of molecules, the gap in r²SCAN+rVV10 was typically 35 to 45% narrower than by G₀W₀ in our tests."], "structure": {"cell": {"a": 7.906, "b": 8.961, "c": 11.453, "alpha": 70.6, "beta": 82.93, "gamma": 66.73}, "sites": [["C", "2i", 0.0107, 0.1747, 0.0834], ["C", "2i", 0.0235, 0.3052, 0.7374], ["C", "2i", 0.0596, 0.822, 0.7863], ["C", "2i", 0.0802, 0.6516, 0.7719], ["C", "2i", 0.09, 0.0389, 0.3058], ["C", "2i", 0.1414, 0.2096, 0.5507], ["C", "2i", 0.1911, 0.191, 0.6813], ["C", "2i", 0.2513, 0.8445, 0.7661], ["C", "2i", 0.2572, 0.0096, 0.7752], ["C", "2i", 0.3312, 0.9884, 0.8817], ["C", "2i", 0.3455, 0.2603, 0.6658], ["C", "2i", 0.3858, 0.698, 0.8701], ["H", "2i", 0.0286, 0.5655, 0.3278], ["H", "2i", 0.0307, 0.0539, 0.0695], ["H", "2i", 0.0548, 0.3573, 0.2133], ["H", "2i", 0.0507, 0.0362, 0.4009], ["H", "2i", 0.0364, 0.1607, 0.5486], ["H", "2i", 0.0888, 0.7412, 0.2418], ["H", "2i", 0.0622, 0.3122, 0.823], ["H", "2i", 0.0814, 0.7207, 0.9893], ["H", "2i", 0.1257, 0.9121, 0.2981], ["H", "2i", 0.0861, 0.346, 0.4995], ["H", "2i", 0.1235, 0.6468, 0.6786], ["H", "2i", 0.1433, 0.1894, 0.071], ["H", "2i", 0.176, 0.5391, 0.8376], ["H", "2i", 0.2142, 0.0684, 0.2868], ["H", "2i", 0.262, 0.1506, 0.5003], ["H", "2i", 0.3016, 0.3872, 0.597], ["H", "2i", 0.3459, 0.0874, 0.9092], ["H", "2i", 0.3419, 0.5909, 0.9093], ["H", "2i", 0.3768, 0.2725, 0.7515], ["H", "2i", 0.471, 0.1774, 0.6326], ["O", "2i", 0.4081, 0.2782, 0.9701], ["S", "2i", 0.3534, 0.8243, 0.6104], ["S", "2i", 0.3763, 0.3864, 0.1799], ["S", "2i", 0.3933, 0.7855, 0.9929], ["S", "2i", 0.4646, 0.4247, 0.3244]], "relaxed_in": "r²SCAN+rVV10", "before_relaxation": {"source": "a measured one from the Crystallography Open Database", "space_group": "P-1", "cell": {"a": 8.002, "b": 9.086, "c": 11.798, "alpha": 69.52, "beta": 83.25, "gamma": 67.72}, "sites": [["C", "2i", 0.0074, 0.1667, 0.0836], ["C", "2i", 0.0382, 0.3041, 0.7289], ["C", "2i", 0.0622, 0.8189, 0.795], ["C", "2i", 0.0775, 0.6498, 0.7894], ["C", "2i", 0.0815, 0.0479, 0.2977], ["C", "2i", 0.1468, 0.2021, 0.5532], ["C", "2i", 0.1969, 0.1858, 0.6776], ["C", "2i", 0.249, 0.8447, 0.7716], ["C", "2i", 0.2578, 0.0061, 0.7743], ["C", "2i", 0.3275, 0.987, 0.8766], ["C", "2i", 0.3539, 0.2477, 0.6594], ["C", "2i", 0.3854, 0.7016, 0.8712], ["H", "2i", 0.0026, 0.5838, 0.3287], ["H", "2i", 0.0229, 0.0576, 0.0816], ["H", "2i", 0.0383, 0.3615, 0.1961], ["H", "2i", 0.041, 0.0538, 0.3765], ["H", "2i", 0.0493, 0.1629, 0.5589], ["H", "2i", 0.0585, 0.7382, 0.2546], ["H", "2i", 0.0757, 0.3062, 0.8025], ["H", "2i", 0.0784, 0.7477, 0.978], ["H", "2i", 0.0992, 0.9385, 0.2953], ["H", "2i", 0.111, 0.3175, 0.501], ["H", "2i", 0.1184, 0.6426, 0.711], ["H", "2i", 0.1211, 0.1823, 0.0696], ["H", "2i", 0.1625, 0.5611, 0.8502], ["H", "2i", 0.1934, 0.0668, 0.2813], ["H", "2i", 0.2505, 0.134, 0.5206], ["H", "2i", 0.3197, 0.3587, 0.6003], ["H", "2i", 0.3415, 0.0634, 0.8932], ["H", "2i", 0.3583, 0.6148, 0.9099], ["H", "2i", 0.3813, 0.2516, 0.7351], ["H", "2i", 0.4584, 0.1728, 0.6325], ["O", "2i", 0.4122, 0.2644, 0.9792], ["S", "2i", 0.3455, 0.8183, 0.6221], ["S", "2i", 0.3845, 0.3757, 0.1773], ["S", "2i", 0.3938, 0.7906, 0.9881], ["S", "2i", 0.4723, 0.4233, 0.3114]]}}, "values": {"formation_energy_eV_per_atom": -0.104, "energy_above_hull_meV_per_atom": 139, "cohesive_energy_eV_per_atom": 4.28, "band_gap_eV": 2.94, "gap_is_direct": false, "least_direct_gap_eV": 2.95, "density_g_per_cm3": 1.46, "volume_Å3_per_atom": 9.5, "magnetic_order": "none", "covalent_groups_of_non_metals_per_formula_unit": {"C12H20OS4": 1}, "dimensions_of_bonding": 0, "is_polar": false, "nearest_neighbours_Å": {"C–H": 1.08, "C–C": 1.34, "O–S": 1.5, "C–S": 1.75, "S–S": 2.05}, "neighbours": {"C1, C2, C4, C5, C6 and C11": "3 H at 1.09 Å and 1 C at 1.53 to 1.54 Å", "C3 and C7": "4 C at 1.53 to 1.59 Å", "C8": "3 C (1 at 1.54, 1 at 1.56 and 1 at 1.59 Å) and 1 S at 1.90 Å", "C9": "3 C (1 at 1.34 and 2 at 1.54 Å)", "C10": "1 H at 1.08 Å, 1 C at 1.34 Å and 1 S at 1.75 Å (C–C–S 117°)", "C12": "1 H at 1.09 Å, 1 C at 1.56 Å and 2 S at 1.83 and 1.84 Å", "H1, H2, H3, H4, H5, H6, H7, H8, H9, H10, H11, H12, H13, H14, H15, H16, H17, H18, H19 and H20": "1 C at 1.08 to 1.09 Å", "O": "1 S at 1.50 Å", "S1 and S2": "1 C at 1.83 to 1.90 Å and 1 S at 2.05 to 2.06 Å (C–S–S 90 to 97°)", "S3": "1 O at 1.50 Å and 2 C at 1.75 and 1.84 Å", "S4": "2 S at 2.05 and 2.06 Å (94° apart)"}, "lowest_mixture_of_other_formulas": [{"formula": "CH4", "space_group": "I-43m", "share_of_atoms": 0.608, "formation_energy_eV_per_atom": -0.258, "structure_is_from": "the Materials Project"}, {"formula": "C", "share_of_atoms": 0.203}, {"formula": "S", "share_of_atoms": 0.108}, {"formula": "H2O", "space_group": "R-3", "share_of_atoms": 0.081, "formation_energy_eV_per_atom": -1.067, "structure_is_from": "the Materials Project"}], "energy_above_that_mixture_meV_per_atom": 139}, "measured": ["Measured at 298 K: a = 8.002 Å, b = 9.086 Å, c = 11.798 Å, α = 69.52°, β = 83.25° and γ = 67.72° (Journal of the American Chemical Society, 2004; COD 4112779). The relaxed volume is 5.4% smaller. In the measured cell, the relaxed fractional coordinates put every atom but H within 0.21 Å of its measured place, and every H within 0.37 Å. A measured place of H is often rough, above all where it was found with X-rays, which hardly see H and put it too near the atom that it is bonded to."], "notes_on_the_results": {"notes": ["DFT reaches this structure both by itself and after a learned potential has taken the relaxation's first steps. No distortion of lower symmetry was looked for, except any that an order of spins or orbitals brings, so the crystal may be unstable against one.", "Its volume ends 5% smaller than in the measured structure from which it began. The calculation leaves out thermal and zero-point expansion.", "The strongest bonds, judged by their lengths, form separate C₁₂H₂₀OS₄ groups, and the shortest contact between those is H–H at 2.21 Å. Between atoms other than H it is C–O at 3.36 Å.", "No moments survive from a start with parallel spins.", "The band gap is indirect, from the zone-boundary point k = (0.5, 0.5, 0.5) to the zone-boundary point k = (0.5, 0, 0). The least direct gap lies at a point near k = (0.27, 0.07, 0). Here k is in the reciprocal axes of the conventional cell."]}, "run_times": {"relaxation_and_ground_state": ["The learned potential PET-MAD, first guess at the structure, which DFT may not use (74 atoms): 78 s on 4 vCPUs (AMD EPYC).", "r²SCAN+rVV10 single point, 2 runs (74 atoms, 18 k-points, spin-polarised): 14 to 28 s each on 16 vCPUs.", "r²SCAN+rVV10 relaxation, 3 runs (74 atoms): from 26 s (60 k-points, 2 steps) to 50 s (18 k-points, 13 steps) on 16 vCPUs, summing to 1.8 min.", "r²SCAN+rVV10 single point with band energies, 2 runs (74 atoms, 18 k-points): 22 s (bands at 53 k-points) and 36 s (bands at 94 k-points) on 16 vCPUs (AMD EPYC).", "Together these used 60 vCPU-minutes."]}}